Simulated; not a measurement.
{"formula": "Al2RhC4O4Cl7", "space_group": "P-1", "property": "Bader charges", "method": {"name": "r²SCAN+rVV10, with Bader's analysis of the density", "program": "our DFT code", "known_error": "In our tests on over 100 crystals, our DFT code's and VASP's mean charges of an element differed by 0.01 e in the median, and by about 0.3 e at most, in perchlorates, where our DFT code's match a calculation with all the electrons."}, "notes": ["A Bader charge is not an oxidation state: in a salt it's usually smaller, and in an alloy it also counts how the atoms share the space.", "Our own script averages the atoms' charges, and gives any maximum of the density on a bond between two like atoms of a non-metal or metalloid to those atoms.", "The remaining notes are on the crystal's structure and ground state.", "In a crystal of molecules, the gap in r²SCAN+rVV10 was typically 35 to 45% narrower than by G₀W₀ in our tests."], "structure": {"cell": {"a": 9.487, "b": 9.425, "c": 9.943, "alpha": 78.04, "beta": 76.89, "gamma": 65.81}, "sites": [["Al", "2i", 0.1634, 0.3066, 0.1777], ["Al", "2i", 0.2947, 0.9316, 0.4262], ["Rh", "1a", 0, 0, 0], ["Rh", "1h", 0.5, 0.5, 0.5], ["C", "2i", 0.0631, 0.1509, 0.861], ["C", "2i", 0.2174, 0.8527, 0.98], ["C", "2i", 0.2947, 0.4931, 0.5128], ["C", "2i", 0.4702, 0.4673, 0.7031], ["O", "2i", 0.1002, 0.2365, 0.7789], ["O", "2i", 0.1754, 0.4887, 0.5254], ["O", "2i", 0.3437, 0.7693, 0.9663], ["O", "2i", 0.4486, 0.4473, 0.8203], ["Cl", "2i", 0.0736, 0.6088, 0.8494], ["Cl", "2i", 0.1621, 0.193, 0.4055], ["Cl", "2i", 0.1854, 0.8401, 0.3202], ["Cl", "2i", 0.2492, 0.4816, 0.1773], ["Cl", "2i", 0.255, 0.8618, 0.6438], ["Cl", "2i", 0.3149, 0.1319, 0.0519], ["Cl", "2i", 0.4664, 0.1185, 0.6559]], "relaxed_in": "r²SCAN+rVV10", "starting_structure": "a measured one from the Crystallography Open Database"}, "values": {"mean_charges_e": {"Al": 2.46, "Rh": 0.67, "C": 1.17, "O": -1.13, "Cl": -0.82}, "mean_basin_volumes_Å3": {"Al": 4.5, "Rh": 19.1, "C": 9.5, "O": 19.5, "Cl": 34.2}}, "ground_state": {"method": "r²SCAN+rVV10", "program": "our DFT code", "energy_above_hull_meV_per_atom": 217, "magnetic_order": "none"}, "notes_on_the_results": {"notes": ["The basins leave out 2% of the cell, where the density is under 0.001 electrons per bohr³.", "The remaining notes are on the crystal's structure and ground state.", "Its volume ends 9% smaller than in the measured structure from which it began. The calculation leaves out thermal and zero-point expansion."]}, "run_times": {"this_property": ["Our DFT code, r²SCAN+rVV10 single point with Bader charges (36 atoms, 60 k-points): 57 s on 16 vCPUs (Intel Xeon)."]}}